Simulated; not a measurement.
{"formula": "CoCuSb", "space_group": "P4/nmm", "property": "Bader charges", "method": {"name": "r²SCAN, with Bader's analysis of the density", "program": "our DFT code", "known_error": "In our tests on over 100 crystals, our DFT code's and VASP's mean charges of an element differed by 0.01 e in the median, and by about 0.3 e at most, in perchlorates, where our DFT code's match a calculation with all the electrons."}, "notes": ["A Bader charge is not an oxidation state: in a salt it's usually smaller, and in an alloy it also counts how the atoms share the space.", "Our own script averages the atoms' charges, and gives any maximum of the density on a bond between two like atoms of a non-metal or metalloid to those atoms.", "Electrons between the atoms, as in an electride, count as an atom's unless the density has a maximum there.", "The values leave out spin–orbit coupling.", "The remaining notes are on the crystal's structure and ground state.", "r²SCAN puts the magnetic metals Cr, Fe and Co too low in energy beside many of their compounds, so one that has been made can seem unstable, most of all where that element is among its competing phases.", "r²SCAN can give a metal moments that are too large, or that the real one lacks, and can choose the wrong order."], "values": {"mean_charges_e": {"Co": 0.04, "Cu": 0.0, "Sb": -0.04}, "mean_basin_volumes_Å3": {"Co": 11.7, "Cu": 13.1, "Sb": 22.0}}, "structure": {"origin_choice": 2, "cell": {"a": 3.948, "c": 6.004}, "sites": [["Co", "2a", 0.75, 0.25, 0], ["Cu", "2c", 0.25, 0.25, 0.2726], ["Sb", "2c", 0.25, 0.25, 0.7136]], "relaxed_in": "r²SCAN", "starting_structure": "a calculated one from the Alexandria database"}, "ground_state": {"method": "r²SCAN", "program": "our DFT code", "energy_above_hull_meV_per_atom": 126, "magnetic_order": "ferromagnetic"}, "run_times": {"this_property": ["Our DFT code, r²SCAN single point with Bader charges (6 atoms, 1,024 k-points, spin-polarised): 96 s on 4 vCPUs (AMD EPYC)."]}}